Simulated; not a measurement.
{"formula": "Ti4WMn5", "space_group": "P4/mmm", "property": "relaxed structure and formation energy", "method": {"name": "r²SCAN", "program": "dft", "known_error": "On magnetic metals in our tests, it missed measured formation enthalpies by 0.08 eV per atom and volumes by 2% on average. Its competing phases and elements may have used any of our builds. Put on one zero, their energies agreed within 0.13 meV per atom in nine of ten, but about one magnetic run in fifty ended in another state."}, "notes": ["A learned potential took the relaxation's first steps, and DFT finished it. No distortion of lower symmetry was looked for, except any that an order of spins or orbitals brings, so the crystal may be unstable against one.", "In our tests the cohesive energies of 22 transition metals missed by 0.4 eV per atom on average, and a compound carries its elements' errors in proportion.", "The states at the Fermi level are averaged over about 0.1 eV.", "A label such as Ti1 counts that element's sites, in the structure's order.", "The formation energy is relative to ω-Ti (lower in r²SCAN than its usual form), bcc W and antiferromagnetic δ-Mn (lower in r²SCAN than its usual form).", "Our list of phases has no other structure of this formula, so none was compared.", "r²SCAN can give a metal moments that are too large, or that the real one lacks, and can choose the wrong order."], "caution": "Some of these results are doubtful; see the notes after them.", "structure": {"cell": {"a": 2.985, "c": 15.028}, "sites": [["Ti", "2g", 0, 0, 0.1975], ["Ti", "2g", 0, 0, 0.3961], ["W", "1a", 0, 0, 0], ["Mn", "1d", 0.5, 0.5, 0.5], ["Mn", "2h", 0.5, 0.5, 0.0963], ["Mn", "2h", 0.5, 0.5, 0.2985]], "relaxed_in": "r²SCAN", "before_relaxation": {"source": "a calculated one from the Alexandria database", "space_group": "P4/mmm", "cell": {"a": 2.986, "c": 14.951}, "sites": [["Ti", "2g", 0, 0, 0.2013], ["Ti", "2g", 0, 0, 0.3994], ["W", "1a", 0, 0, 0], ["Mn", "1d", 0.5, 0.5, 0.5], ["Mn", "2h", 0.5, 0.5, 0.098], ["Mn", "2h", 0.5, 0.5, 0.2996]]}}, "values": {"formation_energy_eV_per_atom": -0.089, "energy_above_hull_meV_per_atom": 34, "cohesive_energy_eV_per_atom": 4.37, "band_gap_eV": 0.0, "states_at_fermi_level_per_eV_per_atom": 0.6, "unenhanced_sommerfeld_coefficient_mJ_per_K2_per_mol_of_atoms": 1.42, "density_g_per_cm3": 8.06, "volume_Å3_per_atom": 13.39, "magnetic_order": "antiferromagnetic", "kind_of_order_is_decided_in_this_method": false, "net_moment_μB_per_formula_unit": 0.0, "formation_energy_with_spin_orbit_eV_per_atom": -0.088, "band_gap_with_spin_orbit_eV": 0.0, "states_at_fermi_level_with_spin_orbit_per_eV_per_atom": 0.6, "dimensions_of_bonding": 3, "is_polar": false, "nearest_neighbours_Å": {"W–Mn": 2.56, "Ti–Mn": 2.57}, "neighbours": {"Ti1": "8 Mn at 2.60 Å, 1 W at 2.97 Å and 5 Ti at 2.98 Å", "Ti2": "8 Mn (4 at 2.57 and 4 at 2.62 Å) and 6 Ti (5 at 2.98 and 1 at 3.12 Å)", "W": "8 Mn at 2.56 Å, 2 Ti at 2.97 Å and 4 W at 2.98 Å", "Mn1": "8 Ti at 2.62 Å and 6 Mn (4 at 2.98 and 2 at 3.03 Å)", "Mn2": "4 W at 2.56 Å, 4 Ti at 2.60 Å and 6 Mn (1 at 2.90, 4 at 2.98 and 1 at 3.04 Å)", "Mn3": "8 Ti (4 at 2.57 and 4 at 2.60 Å) and 6 Mn (4 at 2.98, 1 at 3.03 and 1 at 3.04 Å)"}, "lowest_mixture_of_other_formulas": [{"formula": "TiMn", "space_group": "Pm-3m", "share_of_atoms": 0.5, "formation_energy_eV_per_atom": -0.124, "structure_is_by_analogy": true}, {"formula": "TiMn2", "space_group": "P6_3/mmc", "share_of_atoms": 0.375, "formation_energy_eV_per_atom": -0.134, "structure_is_from": "the Materials Project"}, {"formula": "TiW4", "space_group": "R-3m", "share_of_atoms": 0.125, "formation_energy_eV_per_atom": -0.085, "structure_is_from": "our own calculations"}], "energy_above_that_mixture_meV_per_atom": 34}, "notes_on_the_results": {"notes": ["The values with spin–orbit coupling rest on a further run, with no atom moved and the spins started along c. All the others leave it out. The coupling's change in the states at the Fermi level is only rough, above all near a band's edge, since its tetrahedra aren't corrected for the bands' curvature.", "The hull is built from a list of measured and predicted phases of these elements, in the same method. Most of those were relaxed by a learned potential and then loosely by DFT, which in a few left the potential's cell as it was. Where a further search of such a phase's structure and magnetic order ended lower and lowers the hull, that result counts.", "The magnetic order is undecided, since the lowest states are too close to rank with confidence."]}, "run_times": {"relaxation_and_ground_state": ["The learned potential PET-OMat, first guess at the structure, which DFT may not use (10 atoms): 7 s on 4 vCPUs (Intel Xeon).", "r²SCAN single point, 3 runs (10 atoms, spin-polarised): from 33 s (64 k-points) to 68 s (288 k-points, light settings) on 4 vCPUs (AMD EPYC), summing to 2.8 min.", "r²SCAN single point, 8 runs (20 atoms, spin-polarised, light settings): from 35 s (144 k-points) to 3.0 min (128 k-points) on 16 vCPUs (AMD EPYC), summing to 10 min.", "r²SCAN relaxation, 10 runs (spin-polarised): from 21 s (10 atoms, 324 k-points, 7 steps) to 57 s (20 atoms, 324 k-points, 5 steps) on 16 vCPUs (AMD EPYC), summing to 6.8 min.", "r²SCAN single point, 17 runs (10 atoms): from 12 s (288 k-points, light settings) to 57 s (676 k-points, spin-polarised) on 4 vCPUs (AMD EPYC), summing to 9.1 min.", "r²SCAN single point, 19 runs (spin-polarised): from 15 s (20 atoms, 144 k-points, light settings) to 62 s (40 atoms, 108 k-points, light settings) on 16 vCPUs, summing to 8.4 min.", "r²SCAN single point with band energies (20 atoms, 324 k-points, bands at 126 k-points, spin-polarised): 43 s on 16 vCPUs (AMD EPYC).", "r²SCAN single point with density of states (20 atoms, 98 k-points, 784-point k-mesh for the density of states, spin-polarised): 27 s on 16 vCPUs (AMD EPYC).", "r²SCAN+SOC single point with density of states (20 atoms, 98 k-points, 784-point k-mesh for the density of states): 2.0 min on 16 vCPUs (AMD EPYC).", "Together these used 8.3 vCPU-hours."]}}